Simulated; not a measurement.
{"formula": "Ba2Ni2CuN2", "space_group": "Cmce", "property": "Bader charges", "method": {"name": "r²SCAN, with Bader's analysis of the density", "program": "our DFT code", "known_error": "In our tests on over 100 crystals, our DFT code's and VASP's mean charges of an element differed by 0.01 e in the median, and by about 0.3 e at most, in perchlorates, where our DFT code's match a calculation with all the electrons."}, "notes": ["A Bader charge is not an oxidation state: in a salt it's usually smaller, and in an alloy it also counts how the atoms share the space.", "Our own script averages the atoms' charges, and gives any maximum of the density on a bond between two like atoms of a non-metal or metalloid to those atoms.", "Electrons between the atoms, as in an electride, count as an atom's unless the density has a maximum there."], "caution": "The crystal's structure or ground state is in some doubt; see the notes after the results.", "values": {"mean_charges_e": {"Ba": 1.26, "Ni": 0.06, "Cu": 0.22, "N": -1.43}, "mean_basin_volumes_Å3": {"Ba": 27.9, "Ni": 18.9, "Cu": 19.1, "N": 12.5}}, "structure": {"cell": {"a": 7.117, "b": 10.324, "c": 7.498}, "sites": [["Ba", "8f", 0, 0.1669, 0.411], ["Ni", "8e", 0.25, 0.4215, 0.25], ["Cu", "4a", 0, 0, 0], ["N", "8f", 0, 0.0746, 0.768]], "relaxed_in": "r²SCAN", "starting_structure": "a calculated one, made by putting other elements into a structure from the Materials Project or the Crystallography Open Database and relaxing it with the learned potential PET-OMat"}, "ground_state": {"method": "r²SCAN", "program": "our DFT code", "energy_above_hull_meV_per_atom": 53, "magnetic_order": "antiferromagnetic"}, "notes_on_the_results": {"notes": ["The remaining notes are on the crystal's structure and ground state.", "DFT often gives a metal weak moments that the real one lacks, so this one's may not be real.", "Without a U, r²SCAN may turn an insulating nitride with moments into a metal: in our tests HSE06 opened a gap of over 0.3 eV in 12 of 40 such metals."]}, "run_times": {"this_property": ["Our DFT code, r²SCAN single point with Bader charges (28 atoms, 180 k-points, spin-polarised): 88 s on 16 vCPUs (AMD EPYC)."]}}